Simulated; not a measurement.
{"material": "amorphous Si₈₇Al₁₃ oxynitride with 6% N", "nominal_atomic_percent": {"Al": 4.52, "N": 3.92, "O": 61.35, "Si": 30.22}, "how_its_cells_were_made": "The learned potential PET-MAD-S 1.6 cooled 6 melts of about 99 atoms (starting temperature 4200 to 4500 K) at 92 to 98 K/ps, with its pressure corrected to DFT's, to 45% of their starting temperature, and then to 300 K in a few ps. VASP, in r²SCAN+rVV10 without spin, then relaxed each glass's atoms and volume at 0 K. Springs kept the hot anions from pairing. So fast a quench leaves more disorder than a real glass has, and the composition may really crystallise or unmix.", "cell": "Number 4 of 6. One cell's values scatter about the glass's.", "atoms_in_the_cell": {"Al": 4, "N": 4, "O": 60, "Si": 30}, "structure": {"method": "A learned potential's quench, last relaxed in r²SCAN+rVV10 by our DFT code.", "cubic_cell_side_angstrom": 10.911, "positions_angstrom": {"Al": [[2.73, 8.79, 6.72], [4.44, 7.63, 10.35], [10.29, 0.71, 2.85], [8.85, 5.64, 4.02]], "N": [[1.52, 3.25, 5.55], [5.92, 9.18, 2.14], [3.33, 1.64, 4.98], [4.05, 7.67, 6.13]], "O": [[9.74, 6.98, 3.37], [4.99, 0.49, 1.04], [8.0, 0.6, 6.37], [2.53, 10.03, 5.32], [5.98, 4.75, 1.16], [0.42, 7.62, 8.5], [0.88, 6.07, 4.54], [9.27, 7.95, 6.86], [0.85, 8.76, 3.82], [4.46, 0.02, 6.77], [7.17, 6.7, 2.35], [6.65, 7.75, 7.4], [5.1, 3.55, 9.76], [10.21, 5.38, 9.17], [5.53, 5.57, 6.87], [0.92, 0.64, 4.03], [4.02, 3.11, 7.34], [0.93, 8.74, 6.33], [8.26, 5.52, 7.44], [9.61, 4.71, 5.33], [1.96, 2.73, 2.8], [4.24, 1.13, 9.09], [4.38, 9.32, 10.61], [6.44, 2.11, 7.97], [9.83, 9.96, 10.48], [0.03, 5.67, 0.73], [7.55, 6.49, 5.25], [9.74, 10.09, 2.24], [7.74, 0.09, 0.67], [8.37, 5.32, 0.29], [8.59, 0.84, 8.89], [7.64, 9.87, 4.41], [10.15, 10.18, 5.35], [4.34, 7.1, 8.74], [10.01, 3.34, 10.7], [6.65, 0.81, 2.92], [1.79, 5.88, 9.83], [8.86, 2.91, 7.3], [8.22, 8.44, 0.81], [7.13, 3.97, 5.59], [5.27, 5.75, 4.31], [1.27, 7.23, 2.06], [1.12, 5.43, 7.19], [3.18, 9.46, 1.99], [10.44, 10.1, 8.02], [3.42, 7.29, 3.46], [6.64, 2.39, 0.65], [3.04, 5.32, 5.36], [9.15, 1.23, 4.04], [0.17, 1.18, 9.7], [4.1, 2.98, 1.24], [2.23, 1.25, 7.44], [10.74, 1.56, 1.47], [8.19, 4.53, 2.86], [5.93, 7.27, 0.18], [4.96, 10.31, 4.3], [2.4, 4.91, 1.45], [1.7, 2.76, 0.14], [2.79, 9.68, 8.22], [3.06, 7.17, 0.63]], "Si": [[3.91, 0.09, 5.25], [6.54, 0.94, 1.31], [7.94, 1.6, 7.63], [7.97, 7.0, 6.84], [5.12, 7.08, 7.36], [8.56, 4.23, 6.44], [2.81, 2.44, 6.47], [7.44, 5.25, 1.64], [9.84, 4.94, 10.69], [6.79, 7.92, 1.35], [4.98, 2.49, 8.54], [2.8, 7.91, 2.12], [10.63, 8.62, 7.45], [0.37, 7.23, 3.51], [0.18, 2.19, 0.06], [3.39, 0.23, 8.04], [9.98, 0.09, 9.28], [6.28, 5.32, 5.47], [2.55, 3.31, 1.4], [8.72, 0.06, 5.03], [1.86, 2.08, 4.24], [5.43, 3.44, 0.44], [3.92, 6.55, 4.81], [6.36, 10.22, 3.48], [8.91, 9.88, 0.89], [4.59, 9.85, 1.17], [0.81, 9.93, 4.94], [1.63, 6.02, 0.58], [1.48, 5.0, 5.64], [0.68, 6.03, 8.65]]}}, "density": {"method": "The volume that VASP's r²SCAN+rVV10 gave after the learned potential's quench.", "known_error": "It was 4% from the measured density (root mean square) in 45 oxide glasses and dense films.", "g_per_cm3": 2.51}, "thermal_conductivity": {"method": "Calculated by the harmonic theory of Allen and Feldman, in r²SCAN+rVV10 without spin, by our plane-wave PAW DFT code. That relaxed the cell's atoms again at its volume, to 0.003 eV/Å, and found its force constants by perturbation theory, at 500 eV and Γ. They were interpolated to 4×4×4 wavevectors, with the long-ranged forces of the Born charges. A mode's diffusivity sums its couplings to the others by the heat flux, and we gave that sum's delta function a Gaussian's standard deviation of 1.6 meV, which is four spacings of the lower half of the modes. The modes have Bose–Einstein statistics, and the structure is frozen at every temperature. Anharmonicity, the long free paths of sound waves, any electrons' heat and a film's interfaces are left out.", "known_error": "It usually reads low, and it failed its check on films. For about 55 bulk oxide glasses at room temperature, it gave a median 0.8 of the measured value, and 0.65 to 1.1 for eight in ten. About a quarter of those were measured as diffusivities, which we multiplied by our own heat capacities. For 19 oxide and nitride films the median was 0.8 too, but that range was 0.5 to 1.6, and it predicted the changes between one laboratory's films no better than assuming none. In–Zn and In–Ga–Zn oxides read 0.45 to 0.75, and no oxide of Hf or Zr could be checked. Other temperatures are nearly unchecked, and the cold values can be much lower still, as Si₃N₄'s was at 100 K.", "at_300_k_w_per_m_k": 0.94, "along_x_y_and_z_at_300_k_w_per_m_k": [0.975, 0.883, 0.962], "by_temperature_w_per_m_k": {"100 K": 0.432, "150 K": 0.619, "200 K": 0.757, "250 K": 0.86, "300 K": 0.94, "400 K": 1.05, "500 K": 1.12, "600 K": 1.17}}, "dielectric_response": {"method": "Perturbation theory in r²SCAN+rVV10 by our DFT code, on a shifted 2×2×2 mesh, with the ions' part from the harmonic modes at Γ. One soft mode can dominate that part in a cell.", "known_error": "These weren't themselves checked against measurements. In 356 oxide cells both constants were a median 2% above those of a method in VASP, whose static constant erred by about 25% against measured oxides. That one was 1.6 to 1.8 times too high for five of nine films with much La or Zr, and only 0.4 to 0.6 of the four highest measured constants, those of Nb₂O₅, SrTa₂O₆, LaLuO₃ and a bismuth borate.", "electronic_dielectric_constant": 2.4, "static_dielectric_constant": 4.76, "mean_born_charges_e": {"Al": 2.66, "N": -1.93, "O": -1.65, "Si": 3.2}}, "run_times": ["r²SCAN+rVV10 relaxation, perturbation theory with a field and Allen–Feldman sums in our DFT code (98 atoms): 360 s on 16 vCPUs (AMD EPYC)."]}